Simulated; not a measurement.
{"material": "V(110) on NiGe(210) (MnP structure)", "family": "metal films on ceramics with which they would react", "design": {"metal": "V(110)", "substrate": "NiGe(210)"}, "interface": "V(110) on NiGe(210) (MnP structure)", "metal_structure": "bcc", "model": "A clean film on a clean face, at 0 K. It is strained to a common cell with at least six of its atoms to a layer, and never to a smaller one or a multiple of that, even where the two lattices match, so it usually meets the face at many different sites. The work of adhesion is the work to part them, or twice the metal's surface energy if that is less. The contact angle follows from it by the Young–Dupré equation.", "method": "r²SCAN+rVV10 with PAW at 450 eV, in the DFT code. The learned potential PET-MAD searched for the face's reconstruction and the film's placing, and DFT relaxed the lowest that it found, with the ceramic's lower half held and the film's outer layers rigid. There is no dipole correction. Each material's crystal and surface energy, and an insulator's band edges, were calculated once beforehand, and aren't among this design's timed runs.", "check_against_measurements": {"summary": "This method failed its check. On 45 pairs that would react, changes in the work of adhesion were 1.3 J/m² from those of liquid drops, mostly read at second hand, where 0.45 was allowed and predicting none gives 0.94. Under half of the large changes had the right sign. The drops' works were divided by 0.78, for temperature. A real drop lies on the products of its reaction, while this film lies on the unreacted crystal. The angle was not scored, and the height and any barrier are unchecked.", "properties": {}}, "work_of_adhesion_J_per_m2": 4.04, "work_to_part_J_per_m2": 4.04, "work_to_part_before_sides_relax_J_per_m2": 5.2, "work_to_part_by_PET_MAD_J_per_m2": 3.45, "given_back_as_sides_relax_J_per_m2": {"film": 0.1, "ceramic": 1.07}, "contact_angle_degrees": 68, "metal_surface_energy_J_per_m2": 2.92, "ceramic_surface_energy_mean_of_both_faces_J_per_m2": 1.72, "first_layer_above_highest_ceramic_atom_angstrom": 1.87, "first_layer_to_nearest_ceramic_atom": {"V–Ge": {"least_angstrom": 2.55, "mean_angstrom": 2.83, "film_atoms": 8, "film_atoms_near_the_least": 6, "near_means_within_angstrom": 0.35}, "V–Ni": {"least_angstrom": 2.34, "mean_angstrom": 2.55, "film_atoms": 8, "film_atoms_near_the_least": 6, "near_means_within_angstrom": 0.35}}, "in_the_top_angstrom_of_a_cell_of_the_bare_face": "2 Ge and 2 Ni", "area_angstrom2": 50.2, "film_principal_strains": [0.0306, -0.0285], "angle_as_laid_between_film_shortest_in_plane_bond_and_face_shortest_repeat_degrees": 56.3, "k_mesh": [5, 3, 1], "crystals": ["NiGe is indexed in Pnma, with a = 5.301 Å, b = 3.433 Å, c = 5.782 Å, as DFT relaxed it. It started from the Crystallography Open Database's entry 9008935, which PET-MAD relaxed first."], "structure_relaxed_by_PET_MAD": {"cell_angstrom": [[0.0, 5.782, 0.0], [-8.674, 0.0, 0.0], [0.0, 0.0, 26.795]], "elements": ["Ge", "Ge", "Ni", "Ni", "Ni", "Ni", "Ge", "Ge", "Ge", "Ge", "Ni", "Ni", "Ni", "Ni", "Ge", "Ge", "Ge", "Ge", "Ni", "Ni", "Ni", "Ni", "Ge", "Ge", "Ge", "Ge", "Ni", "Ni", "Ni", "Ni", "Ge", "Ge", "V", "V", "V", "V", "V", "V", "V", "V", "V", "V", "V", "V", "V", "V", "V", "V", "V", "V", "V", "V", "V", "V", "V", "V", "V", "V", "V", "V", "V", "V", "V", "V"], "positions_angstrom": [[-2.735, 2.131, 5.501], [-7.071, 0.762, 5.5], [-4.778, 1.052, 5.89], [-0.441, 1.838, 5.889], [-6.066, 4.835, 6.836], [-1.729, 3.838, 6.836], [-8.047, 3.65, 6.747], [-3.71, 5.022, 6.747], [-5.585, 2.498, 7.448], [-1.247, 0.392, 7.448], [-7.528, 1.122, 7.849], [-3.192, 1.768, 7.849], [-0.14, 4.674, 8.862], [-4.478, 3.999, 8.862], [-2.131, 3.388, 9.092], [-6.468, 5.285, 9.092], [-8.247, 2.399, 9.688], [-3.909, 0.492, 9.688], [-1.559, 1.144, 9.739], [-5.895, 1.749, 9.738], [-2.951, 4.562, 10.917], [-7.289, 4.112, 10.917], [-4.969, 3.336, 11.085], [-0.631, 5.34, 11.085], [-2.756, 2.568, 12.624], [-7.092, 0.32, 12.625], [-5.11, 1.722, 12.824], [-9.448, 1.169, 12.825], [-5.917, 4.103, 13.051], [-1.579, 4.568, 13.049], [-8.18, 3.152, 12.857], [-3.84, 5.52, 12.858], [-7.696, 7.297, 14.88], [-5.575, 5.787, 14.892], [-12.033, 7.156, 14.881], [-9.923, 5.807, 15.015], [-7.796, 4.494, 14.971], [-5.583, 8.642, 15.017], [-12.132, 4.176, 14.969], [-9.912, 8.663, 14.891], [-7.742, 8.691, 17.022], [-5.562, 7.213, 17.028], [-12.076, 8.643, 17.034], [-9.898, 7.24, 17.027], [-7.738, 5.809, 17.033], [-5.581, 4.342, 17.037], [-12.079, 5.76, 17.022], [-9.918, 4.329, 17.037], [-7.741, 7.228, 19.191], [-5.573, 5.783, 19.191], [-12.078, 7.228, 19.191], [-9.91, 5.783, 19.191], [-7.741, 4.337, 19.191], [-5.573, 8.674, 19.191], [-12.078, 4.337, 19.191], [-9.91, 8.674, 19.191], [-7.741, 8.674, 21.295], [-5.573, 7.228, 21.295], [-12.078, 8.674, 21.295], [-9.91, 7.228, 21.295], [-7.741, 5.783, 21.295], [-5.573, 4.337, 21.295], [-12.078, 5.783, 21.295], [-9.91, 4.337, 21.295]]}, "structure_relaxed_by_DFT": {"cell_angstrom": [[0.0, 5.782, 0.0], [-8.674, 0.0, 0.0], [0.0, 0.0, 26.795]], "elements": ["Ge", "Ge", "Ni", "Ni", "Ni", "Ni", "Ge", "Ge", "Ge", "Ge", "Ni", "Ni", "Ni", "Ni", "Ge", "Ge", "Ge", "Ge", "Ni", "Ni", "Ni", "Ni", "Ge", "Ge", "Ge", "Ge", "Ni", "Ni", "Ni", "Ni", "Ge", "Ge", "V", "V", "V", "V", "V", "V", "V", "V", "V", "V", "V", "V", "V", "V", "V", "V", "V", "V", "V", "V", "V", "V", "V", "V", "V", "V", "V", "V", "V", "V", "V", "V"], "positions_angstrom": [[-2.735, 2.131, 5.501], [-7.071, 0.762, 5.5], [-4.778, 1.052, 5.89], [-0.441, 1.838, 5.889], [-6.066, 4.835, 6.836], [-1.729, 3.838, 6.836], [-8.047, 3.65, 6.747], [-3.71, 5.022, 6.747], [-5.585, 2.498, 7.448], [-1.247, 0.392, 7.448], [-7.528, 1.122, 7.849], [-3.192, 1.768, 7.849], [-0.14, 4.674, 8.862], [-4.478, 3.999, 8.862], [-2.131, 3.388, 9.092], [-6.468, 5.285, 9.092], [-8.29, 2.39, 9.672], [-3.953, 0.501, 9.672], [-1.6, 1.12, 9.769], [-5.937, 1.772, 9.769], [-2.934, 4.588, 10.878], [-7.272, 4.084, 10.878], [-4.942, 3.356, 11.083], [-0.605, 5.318, 11.083], [-2.727, 2.54, 12.559], [-7.065, 0.35, 12.56], [-5.086, 1.756, 12.815], [-9.424, 1.134, 12.815], [-5.981, 4.082, 13.024], [-1.642, 4.59, 13.024], [-8.251, 3.16, 12.791], [-3.913, 5.512, 12.791], [-7.685, 7.319, 14.839], [-5.575, 5.792, 14.837], [-12.022, 7.136, 14.839], [-9.924, 5.805, 14.98], [-7.802, 4.506, 14.909], [-5.586, 8.649, 14.98], [-12.139, 4.166, 14.909], [-9.912, 8.662, 14.838], [-7.734, 8.707, 16.952], [-5.56, 7.218, 16.967], [-12.077, 8.634, 16.96], [-9.897, 7.237, 16.967], [-7.74, 5.822, 16.96], [-5.58, 4.34, 16.968], [-12.071, 5.748, 16.952], [-9.917, 4.333, 16.968], [-7.735, 7.228, 19.041], [-5.566, 5.783, 19.041], [-12.072, 7.228, 19.041], [-9.904, 5.783, 19.041], [-7.735, 4.337, 19.041], [-5.566, 8.674, 19.041], [-12.072, 4.337, 19.041], [-9.904, 8.674, 19.041], [-7.735, 8.674, 21.145], [-5.566, 7.228, 21.145], [-12.072, 8.674, 21.145], [-9.904, 7.228, 21.145], [-7.735, 5.783, 21.145], [-5.566, 4.337, 21.145], [-12.072, 5.783, 21.145], [-9.904, 4.337, 21.145]]}, "notes_on_the_results": {"warnings": ["The ceramic itself would cleave for less than the work of adhesion, at 3.45 J/m².", "By PET-MAD's energies of known phases, these two would react, by 0.24 eV an atom. This is their contact before any new phase has grown."]}, "run_times": ["search of a film's placings with PET-MAD (64 atoms): 57 s on 16 vCPUs (Intel Xeon).", "r²SCAN+rVV10 relaxation of a slab, 5 runs (32 to 64 atoms): 44 to 625 s each on 16 vCPUs (Intel Xeon)."]}